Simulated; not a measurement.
{"formula": "Na2SrBiH", "space_group": "P4/mmm", "property": "spin–orbit splittings at the band edges", "method": {"name": "r²SCAN with spin–orbit coupling", "program": "dft", "known_error": "In our tests on 11 semiconductors with no atom heavier than tellurium, r²SCAN's split-off energies were typically 5% under the measured ones (in Carrier and Wei, arXiv:cond-mat/0403409), while its gaps are usually too narrow, and its spin splittings have had only one test against measurement (Sakano et al., arXiv:1205.3005)."}, "notes": ["The bands, and so the gap, were made self-consistent with spin–orbit coupling, with no atom moved.", "The remaining notes are on the crystal's structure and ground state.", "Without spin–orbit coupling, the gap in r²SCAN+rVV10 of a compound of Pb, Bi or Po can be far wider than the real one, as it is in PbTe and Bi₂Te₃.", "With spin–orbit coupling a gap in r²SCAN+rVV10 is usually too narrow, so it needn't be nearer the real one than the gap without."], "values": {"r²SCAN_gap_without_the_coupling_eV": 0.56, "r²SCAN_gap_with_the_coupling_eV": 0.0}, "structure": {"cell": {"a": 4.847, "c": 5.194}, "sites": [["Na", "2e", 0, 0.5, 0.5], ["Sr", "1a", 0, 0, 0], ["Bi", "1c", 0.5, 0.5, 0], ["H", "1b", 0, 0, 0.5]], "relaxed_in": "r²SCAN+rVV10", "starting_structure": "a calculated one from the Alexandria database"}, "ground_state": {"method": "r²SCAN+rVV10", "program": "dft", "energy_above_hull_meV_per_atom": 24, "magnetic_order": "none"}, "notes_on_the_results": {"notes": ["With the coupling any gap is under 0.05 eV in this functional, so there are no band edges to tell of.", "HSE06 with the coupling keeps a gap, of 0.07 eV."]}, "run_times": {"this_property": ["r²SCAN single point, 2 runs (5 atoms): 5 s (5×5×5 k-mesh) and 6 s (320 k-points) on 4 vCPUs (Intel Xeon).", "r²SCAN single point with band energies, 2 runs (5 atoms, 192 k-points): 7 s (bands at 22 k-points) and 9 s (bands at 115 k-points) on 4 vCPUs (Intel Xeon).", "r²SCAN+SOC single point with band energies (5 atoms, 128 k-points, with a search for the band edges over many further k-points): 7 s on 16 vCPUs (Intel Xeon).", "Together these used 3.7 vCPU-minutes."]}}